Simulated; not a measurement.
{"formula": "YFe2Al2C", "space_group": "P4/mmm", "property": "altermagnetism and spin splitting", "method": {"name": "r²SCAN", "program": "dft", "known_error": "Its classing of a given order agreed with a second analysis for all 137 antiferromagnets in our tests, so it is as sure as the calculated order and structure."}, "notes": ["In the calculated order, spins are opposed in half of the Fe–Fe pairs at 2.77 Å and in all at 3.92 Å. The real crystal's pattern can be another.", "The remaining notes are on the crystal's structure and ground state.", "r²SCAN puts the magnetic metals Cr, Fe and Co too low in energy beside many of their compounds, so one that has been made can seem unstable, most of all where that element is among its competing phases.", "r²SCAN can give a metal moments that are too large, or that the real one lacks, and can choose the wrong order."], "caution": "The crystal's structure or ground state is in some doubt; see the notes after the results.", "values": {"is_altermagnet": false, "largest_spin_moment_within_a_sphere_μB": 1.84, "best_other_order_less_best_altermagnet_meV_per_magnetic_atom": -61}, "structure": {"cell": {"a": 3.924, "c": 5.519}, "sites": [["Y", "1a", 0, 0, 0], ["Fe", "2e", 0, 0.5, 0.5], ["Al", "2h", 0.5, 0.5, 0.2316], ["C", "1b", 0, 0, 0.5]], "relaxed_in": "r²SCAN", "starting_structure": "a calculated one from the Alexandria database"}, "ground_state": {"method": "r²SCAN", "program": "dft", "energy_above_hull_meV_per_atom": 141, "magnetic_order": "antiferromagnetic"}, "notes_on_the_results": {"notes": ["It isn't an altermagnet, since a translation takes one spin's atoms to the other's, which makes the two spins' bands the same at every k-point. Of the orders that were searched, the best altermagnet lies 61 meV per Fe higher. That compares the best order of each sort on the structure and k-points of the search's rougher runs, and so leaves out what each gains by relaxing.", "The remaining notes are on the crystal's structure and ground state.", "In its magnetic order, a distortion strains the crystal by up to 0.4%, which is averaged out in the structure that is given."]}}